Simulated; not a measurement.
{"formula": "CaAl4O7", "space_group": "C2/c", "property": "point defect", "of": {"defect": "V on Al's site", "site": ["Al", "8f", 0.1632, 0.0861, 0.8038]}, "method": {"name": "r²SCAN supercell at one k-point, searched from several starting structures in PBEsol, corrected for its size, and set against HSE06's band edges", "program": "VASP 6.6.1, with our DFT code for the band edges and the permittivity, and pydefect 0.10.1 for the correction", "known_error": "Twenty-nine levels of Ti to Cu, nearly all in tetrahedral semiconductors, were 0.2 eV from measured ones on average, but both in gaps of over 3.5 eV were 0.8 too high; formation energies were 0.5 eV off for Schottky and Frenkel pairs, nearly all in halides, and a like calculation of neutral oxygen vacancies was 0.8 eV off."}, "notes": ["Only the nearest neighbours are listed, so longer bonds may be left out.", "The remaining notes are on the crystal's structure and ground state.", "The gap in r²SCAN is typically 20 to 30% too narrow, by our tests."], "caution": "Some of these results are doubtful; see the notes after them.", "values": {"stable_charges": null, "transition_levels": null, "formation_energy_with_fermi_level_at_valence_band_top_eV": null, "formation_energy_with_fermi_level_in_mid_gap_eV": null}, "structure": {"cell": {"a": 12.855, "b": 8.876, "c": 5.449, "beta": 106.51}, "sites": [["Ca", "4e", 0, 0.1937, 0.25], ["Al", "8f", 0.1204, 0.4405, 0.7442], ["Al", "8f", 0.1632, 0.0861, 0.8038], ["O", "4e", 0, 0.4681, 0.25], ["O", "8f", 0.1152, 0.0532, 0.0689], ["O", "8f", 0.1185, 0.2549, 0.6489], ["O", "8f", 0.1929, 0.4436, 0.0808]], "relaxed_in": "r²SCAN", "starting_structure": "a measured one from the Crystallography Open Database"}, "ground_state": {"method": "r²SCAN", "program": "our DFT code", "energy_above_hull_meV_per_atom": 3, "magnetic_order": "none"}, "notes_on_the_results": {"notes": ["Charges from +2 to −2 were calculated, in a supercell of 96 atoms whose images lie 10.4 Å apart. There, at one mean-value k-point, away from Γ, VASP relaxed 26 defect structures with PBEsol, and then, with r²SCAN, the best at each charge that the defect held. A relaxation stops, often at its first step in the second functional, once it is predicted to gain under 4 meV more in the first or 8 meV in the second, and that gain is counted. One that runs out of steps may have up to 50 meV left. The size correction (after Kumagai and Oba) uses a static permittivity of 6.2 to 13.5 by axis. Of two sites it is on the one that is lowest at a charge of +2, by 0.73 eV in PBEsol. Its other charges were started only there, and on another site its levels may differ.", "The band edges are HSE06's, by our DFT code, 5.8 eV apart. Aligned by the mean electrostatic potential, HSE06's valence-band top lies 0.83 eV below r²SCAN's, and its conduction-band bottom 0.22 eV above r²SCAN's, whose gap is 4.78 eV with the supercell's settings. Unless it is said below, a deep level stays put while those edges move, so its depth changes by that edge's shift.", "The defect's levels aren't settled, since at a charge of +1 a run didn't finish or didn't settle.", "The study goes on without counting those runs of the defect, so none of the numbers below is settled. As the Fermi level rises through the gap, the defect's charge goes from +2 to +1, then 0, then −1. (+2/+1) lies 2.15 eV above the valence-band top and 3.68 eV below the conduction-band bottom. (+1/0) lies 3.20 eV above the valence-band top and 2.63 eV below the conduction-band bottom. (0/−1) lies 5.67 eV above the valence-band top and 0.15 eV below the conduction-band bottom.", "At a charge of +2, it has 4 O at 1.73 Å, where Al had 4 O at 1.74 to 1.80 Å. At a charge of +1, with one unpaired electron and 95% of the atoms' spin on one V, it has 4 O at 1.78 to 1.83 Å, where Al had 4 O at 1.74 to 1.80 Å. At a charge of 0, with two unpaired electrons and 97% of the atoms' spin on one V, it has 4 O at 1.85 to 1.94 Å, where Al had 4 O at 1.74 to 1.80 Å. At a charge of −1, with three unpaired electrons and 96% of the atoms' spin on one V, it has 4 O at 1.94 to 2.08 Å, where Al had 4 O at 1.74 to 1.80 Å.", "Formation energy, not settled: 0.87 eV with the Fermi level in mid-gap (−4.19 eV at the valence-band top and 1.01 eV at the conduction-band bottom), under the conditions of growth that favour the defect most, with chemical potentials, counted from the elements at 0 K, of −1.26 eV for V and −2.85 eV for Al, in equilibrium with solid Al₂O₃ from the Materials Project and solid CaV₂O₄ from the Materials Project. Where the energy is below zero, the defect would form until it had moved the Fermi level. These energies put the crystal 3 meV per atom above its competing phases of other formulas, which is within the functional's error, so it is taken as level with them, which narrows the chemical potentials' range or fixes them.", "At a charge of 0 the defect can capture a hole from the valence-band top, which frees 3.20 eV. Its luminescence isn't settled, since its levels aren't, so these numbers are only for information. The atoms then move, by 4.4 amu^½ Å in mass-weighted distance, and give 1.38 eV to phonons, so the emission peaks at 1.82 eV. Of that relaxation, 0.50 eV is the correction for the cell's size, mostly for the ions' polarisation beyond it. The motion and its forces are only those within the cell. By the forces that set off that motion, the phonons' mean energy is 90 meV, and so the Huang–Rhys factor is 15. That makes the band 0.83 eV wide at half its height in the cold, and 0.86 eV at 300 K. The two states' parabolas cross 0.60 eV up, which is the classical barrier to capture without light. Any error in HSE06's gap passes into these energies.", "At a charge of +1 at least one starting structure didn't settle, or rearranged the whole cell, and is left out. Where V has a partly filled d or f shell, its levels are less sure, since r²SCAN misplaces such a shell."]}, "run_times": {"this_property": ["Our DFT code, r²SCAN single point (24 atoms, 36 k-points): 13 s on 4 vCPUs (AMD EPYC).", "Our DFT code, HSE06 single point (24 atoms, 30 k-points): 58 s on 16 vCPUs (AMD EPYC).", "Our DFT code, r²SCAN single point with band energies (24 atoms, 60 k-points, bands at 4 k-points): 16 s on 4 vCPUs (AMD EPYC).", "Our DFT code, r²SCAN DFPT Γ-point phonons, permittivity and Born charges with their ground state (24 atoms, 36 k-points, further k-points of its own for the field's response): 36 s on 16 vCPUs (AMD EPYC).", "pydefect, finite-size charge corrections, 24 runs: 2 to 4 s each on 4 vCPUs, summing to 65 s.", "Its runs, timed or not, include those on the perfect crystal, and any on an element, but not those behind its hull of competing phases."]}}